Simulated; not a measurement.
{"formula": "Ba2Co(BO3)2", "space_group": "C2/m", "property": "relaxed structure and formation energy", "method": {"name": "r²SCAN+U (U = 2.3 eV on Co)", "program": "dft", "known_error": "On oxides and halides with a U in our tests, it missed measured formation enthalpies by 0.03 eV per atom and volumes by 1% on average. Its competing phases and elements may have used any of our builds. Put on one zero, their energies agreed within 0.13 meV per atom in nine of ten, but about one magnetic run in fifty ended in another state."}, "notes": ["The hull is built from a list of measured and predicted phases of these elements, in the same method. Most of those were relaxed by a learned potential and then loosely by DFT, which in a few left the potential's cell as it was.", "The energies of the metals with a U, and of O₂, F₂ and Cl₂, each have a shift that is fitted to measured formation enthalpies.", "A label such as Ba1 counts that element's sites, in the structure's order.", "The formation energy is relative to bcc Ba, Co's fitted energy, α-rhombohedral B and O₂'s fitted energy.", "Our list of phases has no other structure of this formula, so none was compared.", "Its gap is called direct or indirect in the zone of the magnetic cell, which is twice as large as the crystal's primitive cell and folds its bands.", "In our tests on oxides, the gap in r²SCAN with a U missed measured ones by 0.5 eV on average, and was about as often too wide as too narrow.", "r²SCAN+U can choose the wrong magnetic order, or give one to a crystal that really has none."], "caution": "Some of these results are doubtful; see the notes after them.", "values": {"formation_energy_eV_per_atom": -2.746, "energy_above_hull_meV_per_atom": 0, "band_gap_eV": 3.55, "gap_is_direct": true, "least_direct_gap_eV": 3.55, "density_g_per_cm3": 5.09, "volume_Å3_per_atom": 13.39, "magnetic_order": "antiferromagnetic", "kind_of_order_is_decided_in_this_method": true, "net_moment_μB_per_formula_unit": 0.0, "dimensions_of_bonding": 3, "is_polar": false, "nearest_neighbours_Å": {"B–O": 1.37, "Co–O": 2.0, "Ba–O": 2.73}, "neighbours": {"Ba1": "9 O at 2.73 to 2.92 Å", "Ba2": "10 O at 2.76 to 3.28 Å [2 more O at 3.85 Å]", "Co": "5 O (1 at 2.00, 2 at 2.06 and 2 at 2.10 Å) [distorted CoO₅ square pyramid]", "B1 and B2": "3 O at 1.37 to 1.39 Å", "O1, O3 and O4": "1 B at 1.37 to 1.39 Å, 1 Co at 2.00 to 2.10 Å (B–O–Co 89 to 165°) and 3 Ba at 2.75 to 3.15 Å", "O2": "1 B at 1.37 Å and 4 Ba (2 at 2.73, 1 at 2.77 and 1 at 3.28 Å)"}, "shortest_distances_of_other_pairs_Å": {"Ba–B": 3.1, "Ba–Co": 3.38, "Ba–Ba": 3.61}, "lowest_mixture_of_other_formulas": [{"formula": "Ba3(BO3)2", "space_group": "C2/c", "share_of_atoms": 0.5, "formation_energy_eV_per_atom": -3.107, "structure_is_from": "our own calculations"}, {"formula": "BaB2O4", "space_group": "P2_1/c", "share_of_atoms": 0.318, "formation_energy_eV_per_atom": -2.987, "structure_is_from": "our own calculations"}, {"formula": "CoO", "space_group": "P6_3mc", "share_of_atoms": 0.182, "formation_energy_eV_per_atom": -1.233, "structure_is_from": "the Materials Project"}], "energy_above_that_mixture_meV_per_atom": -18}, "structure": {"cell": {"a": 12.06, "b": 5.312, "c": 10.428, "beta": 118.09}, "sites": [["Ba", "4i", 0.0908, 0, 0.4031], ["Ba", "4i", 0.329, 0, 0.8513], ["Co", "4i", 0.3873, 0, 0.2015], ["B", "4i", 0.0914, 0, 0.9343], ["B", "4i", 0.3629, 0, 0.4255], ["O", "4i", 0.2047, 0, 0.0577], ["O", "4i", 0.3512, 0, 0.5499], ["O", "8j", 0.034, 0.2263, 0.8704], ["O", "8j", 0.1334, 0.2793, 0.644]], "relaxed_in": "r²SCAN+U (U = 2.3 eV on Co)", "before_relaxation": {"source": "a calculated one from the Open Quantum Materials Database", "space_group": "C2/m", "cell": {"a": 11.901, "b": 5.326, "c": 10.3, "beta": 117.28}, "sites": [["Ba", "4i", 0.0909, 0, 0.3987], ["Ba", "4i", 0.3287, 0, 0.8487], ["Co", "4i", 0.3874, 0, 0.2039], ["B", "4i", 0.0924, 0, 0.9374], ["B", "4i", 0.3646, 0, 0.4319], ["O", "4i", 0.2044, 0, 0.0633], ["O", "4i", 0.354, 0, 0.5596], ["O", "8j", 0.0355, 0.2265, 0.8721], ["O", "8j", 0.1333, 0.279, 0.6398]]}}, "notes_on_the_results": {"notes": ["DFT reaches this structure both by itself and after a learned potential has taken the relaxation's first steps. No distortion of lower symmetry was looked for, except any that an order of spins or orbitals brings, so the crystal may be unstable against one.", "Through its 9 O, Ba1 shares faces with 2 Ba, edges with 5 Ba, 2 Co and 3 B, and corners with 4 Ba, 2 Co and 3 B. Through its 10 O, Ba2 shares faces with 2 Ba and 1 Co, edges with 5 Ba, 3 Co and 2 B, and corners with 4 Ba and 6 B. Through its 5 O, Co shares a face with 1 Ba, edges with 5 Ba and 1 B, and corners with 2 Ba and 3 B. Through its 3 O, B1 shares edges with 3 Ba, and corners with 3 Ba and 3 Co. Through its 3 O, B2 shares edges with 2 Ba and 1 Co, and corners with 6 Ba.", "The BaB₂O₄ in the mixture lies 8 meV per atom below a measured form, which is in space group R3c (COD 2015570).", "The CoO in the mixture lies 4 meV per atom below its usual form, which is in space group Fm-3m (COD 1533087).", "Occupations of the d shells' natural orbitals, out of 1 for each spin, with U = 2.3 eV on Co: Co, majority 1.00 × 3, 0.99 × 2 and minority 0.99 × 2, 0.14, 0.09, 0.05.", "The electrons with a U may settle in several states, and this is the lowest that a search found in this cell."]}, "run_times": {"relaxation_and_ground_state": ["The learned potential PET-OMat, first guess at the structure, which DFT may not use (22 atoms): 11 s on 4 vCPUs (Intel Xeon).", "r²SCAN+U single point, 8 runs (22 atoms, 30 k-points): from 13 s (light settings) to 35 s (spin-polarised, light settings) on 4 vCPUs (AMD EPYC), summing to 3.5 min.", "r²SCAN+U single point, 18 runs (spin-polarised): from 9 s (44 atoms, 12 k-points, light settings) to 44 s (44 atoms, 72 k-points) on 16 vCPUs (AMD EPYC), summing to 4.7 min.", "r²SCAN+U search for the lowest filling of the orbitals, 2 runs (22 atoms, 12 k-points, spin-polarised, light settings): 3.0 to 3.2 min each on 4 vCPUs (AMD EPYC).", "r²SCAN+U search for the lowest filling of the orbitals (44 atoms, 6 k-points, spin-polarised, light settings): 18 s on 16 vCPUs (AMD EPYC).", "r²SCAN+U relaxation, 2 runs (22 atoms, spin-polarised): 14 s (24 k-points, 6 steps) and 20 s (30 k-points, 8 steps) on 16 vCPUs (AMD EPYC).", "r²SCAN+U single point with band energies, 2 runs (44 atoms, 72 k-points, spin-polarised): 47 s (bands at 16 k-points) and 87 s (bands at 86 k-points) on 16 vCPUs (AMD EPYC).", "Together these used 2.7 vCPU-hours."]}}